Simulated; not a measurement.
{"step": "H in the O vacancy → the vacancy + H on a nearby anion, in a cell of charge +1", "site": "a vacancy of O", "place": "2.1 Å into the amorphous Al₂O₃ from interface 2, amorphous In₃GaZn₂O₈ over amorphous Al₂O₃", "stack": "amorphous Al₂O₃ on amorphous In₃GaZn₂O₈", "series": ["the reactions of one O vacancy (at O73, a vacancy of O) in a stack of amorphous Al₂O₃ on amorphous In₃GaZn₂O₈, by the reagent", "the step H in the O vacancy → the vacancy + H on a nearby anion, in a cell of charge +1, at the O vacancy of amorphous Al₂O₃ in a stack of amorphous Al₂O₃ on amorphous In₃GaZn₂O₈, by its depth at interface 2, amorphous In₃GaZn₂O₈ over amorphous Al₂O₃", "H in the O vacancy → the vacancy + H on a nearby anion, in a cell of charge +1, at the vacancy that O73 leaves in a stack of amorphous Al₂O₃ on amorphous InGa₃Zn₂O₈, and in stacks made from the same glass, by the channel's share of In among In and Ga"], "model": "The clean cell has 270 atoms and is 11.0 × 11.0 Å in the plane. It repeats 15 Å of amorphous In₃GaZn₂O₈ and 12 Å of amorphous Al₂O₃, with no vacuum. The periodic stack has 15 Å of amorphous In₃GaZn₂O₈ and 12 Å of amorphous Al₂O₃, with two abrupt interfaces and no hydrogen. Both glasses were melted and quenched together, with walls to keep their cations from mixing, on the learned potential NEP89, and then annealed on the learned potential PET-MAD, while a restraint kept the layers from polarising along the normal. This one was chosen from 8 that r²SCAN relaxed, by their energies, gaps, built-in fields and odd coordinations. It was quenched as InGaZnO₄, and In then replaced half of the Ga, evenly in depth and on the sites with more neighbours. r²SCAN aged it by keeping whichever of 882 local disturbances lowered it, and relaxed its atoms and its period at a fixed area. The glass rearranged on that replacement, with atoms moving by up to 2.1 Å, so a site may have other neighbours than in the InGaZnO₄ stack. It is one model of many possible local structures.", "method": "Plane-wave PAW DFT in our DFT code, with waves that fade out about a cutoff of 510 eV and end at 561, the one k-point (¼, ¼, ¼) and 0.01 eV of Gaussian smearing. A model of springs sketched routes for this step, with its possible partners and the sides from which they meet. A learned potential followed those, and proposed 4 routes. The meta-GGA r²SCAN took a single point at each one's top, and relaxed the ends of each, with all atoms free in a fixed lattice. It ran a climbing-image nudged elastic band of five inner images on 3 of them, and the one with about the lowest top is given, with a preference for the named bonds and for low ends. The screened hybrid HSE06 then relaxed that route's ends and band again. The values in the double range-separated hybrid HISS are single points on HSE06's structures. A charge's periodic images are removed by this study's own solution of Komsa and Pasquarello's model for layered dielectrics. A band edge is the bulk's in the same functional, lined up by the potential in its layer. Every functional's start, top and end were solved with a search for lower electronic states. This is one step at one site of one model, and another mechanism can be lower. The energies have no vibrations, tunnelling or temperature.", "known_errors": "Against 10 measured activation energies of H₂'s reaction with dangling bonds and of the H's loss, with zero-point terms, HSE06 was 0.35 eV off on average (16% of their size). That missed our marks, but beat predicting no change between like cases. The others' mean misses were: HISS 0.36 eV (17%), r²SCAN 0.39 eV (18%). At the Si and Ge of a channel, its barriers counted from H₂ in the gas were on average 0.33 eV too low (21%), and its energies to free an H atom 0.48 eV too high (18%). Some of the measured barriers count from H₂ dissolved in the oxide, which could move that first error by 0.1 eV (6%) either way. Those are all in Si, SiGe, SiC or SiO₂, and no other material's, passivant's or step's energy was checked. In 162 cases drawn at random, a wider search from another seed found a top over 0.1 eV lower in r²SCAN for 11, by up to 1.05 eV (65% of its barrier). In 124 cases, VASP's r²SCAN barrier on the same structures differed by 0.01 eV on average (0.9%).", "notes": ["In r²SCAN another route's end, with the products placed otherwise, lies 0.29 eV under this one's, so the barrier from there is that much higher."], "conventions": "The reaction energy is the end's less the start's. Each is this route's own local minimum, with the reactants or the products side by side, and their lowest form can lie well under it. Atoms keep their numbers in the clean stack, but for added ones and the site's own H, which follow those, and z runs across the layers. Each near atom is given in one periodic image, so a bond may cross the cell's edge. An IAO charge is an atom's charge in our DFT code's intrinsic atomic orbitals. This thin cell's gap is wider than the bulk's, so it can hold a carrier on atoms that it would leave in a thick layer.", "bonds_in_HSE06": {"broken": ["O139–Al142", "Al160–H271", "Al166–H271"], "formed": ["O139–H271", "Al160–Al166"]}, "barrier_eV": {"HSE06": 2.89, "HISS": 3.11, "r²SCAN": 3.02}, "reverse_barrier_eV": {"HSE06": 0.53, "HISS": 0.53, "r²SCAN": 0.46}, "reaction_energy_eV": {"HSE06": 2.37, "HISS": 2.58, "r²SCAN": 2.56}, "agreement_of_the_functionals": {"spread_of_the_barrier": "0.22 eV, or 8% of HSE06's barrier", "all_give_the_reaction_energy_one_sign": true}, "paths": {"HSE06": {"distance_along_it_angstrom": [0.0, 0.65, 1.3, 2.05, 2.83, 3.75, 4.47], "uncorrected_energy_eV": [0.0, 0.08, 0.97, 2.89, 2.8, 2.55, 2.38], "lengths_angstrom": {"O139–Al142": [1.98, 2.03, 2.45, 2.82, 2.67, 2.48, 2.66], "O139–H271": [2.59, 2.48, 1.97, 1.11, 0.99, 0.98, 0.99], "Al160–Al166": [3.32, 3.27, 3.06, 2.86, 2.73, 2.69, 2.68], "Al160–H271": [1.69, 1.66, 1.67, 2.15, 2.72, 3.46, 3.86], "Al166–H271": [1.77, 1.77, 1.78, 1.77, 1.95, 2.05, 2.13]}}, "r²SCAN": {"distance_along_it_angstrom": [0.0, 0.61, 1.18, 1.87, 2.53, 3.26, 3.94], "uncorrected_energy_eV": [0.0, 0.25, 1.48, 3.02, 2.97, 2.77, 2.56], "lengths_angstrom": {"O139–Al142": [1.97, 2.13, 2.49, 2.77, 2.59, 2.44, 2.66], "O139–H271": [2.59, 2.35, 1.81, 1.07, 0.99, 0.98, 1.0], "Al160–Al166": [3.31, 3.2, 2.99, 2.83, 2.74, 2.7, 2.69], "Al160–H271": [1.69, 1.66, 1.76, 2.29, 2.79, 3.39, 3.86], "Al166–H271": [1.76, 1.77, 1.75, 1.81, 1.94, 2.03, 2.13]}}}, "hydrogen's_vibrations_in_r²SCAN": {"moving_atoms_with_all_others_held": ["H271"], "harmonic_modes_per_cm": {"start": [726, 980, 1762], "top": [471, 1120, 2131], "end": [1135, 1184, 2933]}, "note": "The top's unstable mode needs atoms that are held here, so it isn't among these, and the top's zero-point term keeps a mode too many.", "zero_point_energy_to_add_eV": {"barrier": {"H": 0.016, "D": 0.011}, "reverse_barrier": {"H": -0.095, "D": -0.067}, "reaction_energy": {"H": 0.111, "D": 0.078}}}, "rates": {"about": "Estimates as (kT/h) exp(−barrier/kT), with any zero-point term above, and with no entropy or tunnelling. They are for atoms that already lie as at that end, so the supply of a reactant isn't in them. A barrier under 0.15 eV has none, nor has a path with no top between its ends, or an end that is held or that lies over a dip. The isotope ratio is from the harmonic partition functions of the modes above. An error of 0.1 eV is a factor of 18 at 125 °C, and of 6 at 400 °C.", "forward at 125 °C": {"log10_per_second": {"HSE06": -23.9, "HISS": -26.6, "r²SCAN": -25.5}, "spread_in_decades": 2.7, "rate_over_that_with_D_for_every_moving_H": 0.8}, "forward at 400 °C": {"log10_per_second": {"HSE06": -8.6, "HISS": -10.3, "r²SCAN": -9.6}, "spread_in_decades": 1.7, "rate_over_that_with_D_for_every_moving_H": 0.9}, "reverse at 125 °C": {"log10_per_second": {"HSE06": 7.4, "HISS": 7.4, "r²SCAN": 8.3}, "spread_in_decades": 0.9, "rate_over_that_with_D_for_every_moving_H": 2.0}, "reverse at 400 °C": {"log10_per_second": {"HSE06": 9.9, "HISS": 9.9, "r²SCAN": 10.4}, "spread_in_decades": 0.5, "rate_over_that_with_D_for_every_moving_H": 1.4}}, "electrons_in_HSE06": {"gap of amorphous In₃GaZn₂O₈, eV": 2.26, "start": {"iao_charges": {"H271": -0.26, "Al160": 1.28, "Al166": 1.31, "O139": -0.88}}, "top": {"iao_charges": {"H271": 0.27, "Al160": 0.88, "Al166": 1.13, "O139": -0.82}, "localised orbitals over the valence edge of amorphous In₃GaZn₂O₈": [{"eV": 1.42, "spin": "both", "filling": 1.0, "largest_shares": {"Al160": 0.22, "H271": 0.22, "O139": 0.12, "Al166": 0.12}}]}, "end": {"iao_charges": {"H271": 0.36, "Al160": 0.91, "Al166": 0.95, "O139": -0.77}, "localised orbitals over the valence edge of amorphous In₃GaZn₂O₈": [{"eV": 1.31, "spin": "both", "filling": 1.0, "largest_shares": {"Al160": 0.31, "Al166": 0.28, "O135": 0.07}}]}}, "ends_in_HSE06": {"start": [{"atom": "H271", "bonds_angstrom": {"Al160": 1.693, "Al166": 1.769}, "bond_angles_degrees": [147.5]}, {"atom": "Al160", "bonds_angstrom": {"H271": 1.693, "O89": 1.737, "O194": 1.759, "O244": 1.759}, "bond_angles_degrees": [98.1, 106.6, 106.7, 109.8, 117.3, 117.7]}, {"atom": "Al166", "bonds_angstrom": {"O139": 1.712, "O209": 1.718, "H271": 1.769, "O208": 1.771}, "bond_angles_degrees": [95.9, 99.9, 111.3, 113.3, 117.2, 118.0]}, {"atom": "O139", "bonds_angstrom": {"Al166": 1.712, "Al151": 1.837, "Al142": 1.978}, "bond_angles_degrees": [112.8, 121.2, 123.6]}], "end": [{"atom": "H271", "bonds_angstrom": {"O139": 0.989}}, {"atom": "Al160", "bonds_angstrom": {"O89": 1.791, "O194": 1.826, "O244": 1.837, "Al166": 2.685}, "bond_angles_degrees": [89.8, 98.3, 100.3, 110.9, 118.0, 133.4]}, {"atom": "Al166", "bonds_angstrom": {"O209": 1.785, "O139": 1.798, "O208": 1.823, "Al160": 2.685}, "bond_angles_degrees": [96.1, 102.6, 104.0, 104.7, 105.8, 139.4]}, {"atom": "O139", "bonds_angstrom": {"H271": 0.989, "Al166": 1.798, "Al151": 1.841}, "bond_angles_degrees": [95.4, 110.8, 128.7]}]}, "near_atoms_in_HSE06_angstrom": {"start": {"H271": [0.28, -0.21, 0.9], "O139": [-1.14, 1.4, -0.54], "Al166": [-0.66, 1.28, 1.1], "Al160": [1.78, -0.98, 1.07], "Al151": [0.04, 1.06, -1.91], "O255": [-0.42, -2.05, -0.78], "Al175": [-1.85, -1.23, -1.5], "O236": [1.36, 2.08, -1.17], "O208": [0.62, 2.38, 1.65], "O125": [-1.35, 0.05, -2.61], "O244": [2.39, -1.86, -0.33], "O123": [-2.94, -0.45, -0.36], "O209": [-1.98, 1.26, 2.2], "O194": [2.71, 0.4, 1.64], "O135": [0.68, 0.37, 3.48], "Al181": [1.75, 1.48, 2.69], "O89": [1.71, -2.12, 2.38], "Al142": [-3.1, 1.39, -0.76], "O233": [-0.25, 2.65, -3.01], "O108": [-0.8, 4.14, 0.13], "O111": [-2.66, 3.08, -1.57], "Al141": [-0.97, 3.79, -1.7], "Al185": [0.65, 4.11, 1.17], "In32": [-1.34, 0.68, 4.18]}, "top, those over 0.1 Å from the start": {"H271": [0.0, 0.0, 0.0], "O139": [-0.67, 0.8, -0.38], "Al166": [-0.49, 0.99, 1.39], "Al160": [1.61, -0.92, 1.09], "Al151": [0.12, 1.04, -2.0], "O236": [1.38, 2.12, -1.28], "O123": [-3.02, -0.33, -0.41], "O194": [2.73, 0.35, 1.76], "O135": [0.59, 0.42, 3.45], "Al142": [-3.4, 1.41, -0.78], "O111": [-2.59, 2.93, -1.47]}, "end, those over 0.1 Å from the start": {"H271": [-1.64, 0.58, -0.43], "O139": [-0.88, 1.22, -0.43], "Al166": [-0.4, 0.91, 1.27], "Al160": [1.59, -0.88, 1.11], "Al151": [0.12, 1.04, -1.96], "Al175": [-1.86, -1.24, -1.64], "O123": [-2.94, -0.26, -0.56], "O209": [-1.93, 1.16, 2.16], "O194": [2.76, 0.37, 1.75], "O135": [0.73, 0.45, 3.62], "Al142": [-3.49, 1.51, -0.87]}}, "other_routes_in_r²SCAN": ["Its end relaxed to the start's bonds, or most of the way.", "Its top lies 0.04 eV over the given one's.", "Its top lies 0.14 eV over the given one's."], "run_times": ["r²SCAN relaxation in our DFT code (270 atoms): 64 s on 16 vCPUs (AMD EPYC).", "r²SCAN single point with a search for lower states in our DFT code, 4 runs (270 atoms): 129 to 229 s each on 16 vCPUs (AMD EPYC, Intel Xeon).", "sketches of the reaction's routes from a model of springs: 5 s on 2 vCPUs (AMD EPYC).", "searches for saddles and their ends with a learned potential, and not DFT (270 atoms): 45 s on one shared H100.", "r²SCAN single point in our DFT code, 4 runs (270 atoms): 53 to 74 s each on 16 vCPUs (AMD EPYC, Intel Xeon).", "r²SCAN relaxation of a reaction's end in our DFT code, 8 runs (270 atoms): 87 to 323 s each on 16 vCPUs (AMD EPYC, Intel Xeon).", "r²SCAN elastic band in our DFT code, 3 runs (270 atoms): 881 to 1,289 s each on 16 vCPUs (AMD EPYC, Intel Xeon).", "HSE06 relaxation in our DFT code (270 atoms): 32 s on one H200.", "HSE06 single point with a search for lower states in our DFT code (270 atoms): 598 s on 32 vCPUs (AMD EPYC).", "HSE06 relaxation of a reaction's end in our DFT code, 2 runs (270 atoms): 16 to 18 s each on one H200.", "HSE06 elastic band in our DFT code (270 atoms): 109 s on one H200.", "HSE06 single point with a search for lower states in our DFT code, 3 runs (270 atoms): 35 to 43 s each on one H200.", "HISS single point with a search for lower states in our DFT code, 3 runs (270 atoms): 69 to 81 s each on one H200.", "HISS single point with a search for lower states in our DFT code (270 atoms): 909 s on 32 vCPUs (Intel Xeon).", "r²SCAN displacements of hydrogen in our DFT code, 3 runs (270 atoms): 159 to 314 s each on 16 vCPUs (AMD EPYC, Intel Xeon)."]}